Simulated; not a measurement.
{"formula": "PdGaF5", "space_group": "Immm", "property": "altermagnetism and spin splitting", "method": {"name": "r²SCAN", "program": "dft", "known_error": "Its classing of a given order agreed with a second analysis for all 137 antiferromagnets in our tests, so it is as sure as the calculated order and structure."}, "notes": ["The remaining notes are on the crystal's structure and ground state.", "r²SCAN can choose the wrong magnetic order, or give one to a crystal that really has none."], "caution": "The crystal's structure or ground state is in some doubt; see the notes after the results.", "values": {"is_altermagnet": false, "largest_spin_moment_within_a_sphere_μB": 1.41}, "structure": {"cell": {"a": 3.723, "b": 6.388, "c": 7.919}, "sites": [["Pd", "2a", 0, 0, 0], ["Ga", "2c", 0.5, 0.5, 0], ["F", "2d", 0.5, 0, 0.5], ["F", "4h", 0, 0.3008, 0.5], ["F", "4i", 0, 0, 0.2663]], "relaxed_in": "r²SCAN", "starting_structure": "a calculated one from the Alexandria database"}, "ground_state": {"method": "r²SCAN", "program": "dft", "energy_above_hull_meV_per_atom": 54, "magnetic_order": "antiferromagnetic"}, "notes_on_the_results": {"notes": ["In the calculated order, spins are opposed in all of the Pd–Pd pairs at 3.72 Å. The real crystal's pattern can be another.", "It isn't an altermagnet, since a translation takes one spin's atoms to the other's, which makes the two spins' bands the same at every k-point. None of the orders that were searched is one.", "The remaining notes are on the crystal's structure and ground state.", "Without a U, the gap in r²SCAN of a compound with moments on an open d shell can be several times too narrow."]}}